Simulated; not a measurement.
{"formula": "ZrTi2In4", "space_group": "I4/mmm", "property": "relaxed structure and formation energy", "method": {"name": "r²SCAN", "program": "dft", "known_error": "On alloys and other crystals with few anions or none in our tests, it missed measured formation enthalpies by 0.05 eV per atom and volumes by 1.5% on average. Its competing phases and elements may have used any of our builds. Put on one zero, their energies agreed within 0.13 meV per atom in nine of ten, but about one magnetic run in fifty ended in another state."}, "notes": ["A learned potential took the relaxation's first steps, and DFT finished it. No distortion of lower symmetry was looked for, except any that an order of spins or orbitals brings, so the crystal may be unstable against one.", "The hull is built from a list of measured and predicted phases of these elements, in the same method. Most of those were relaxed by a learned potential and then loosely by DFT, which in a few left the potential's cell as it was.", "In our tests the cohesive energies of 22 transition metals missed by 0.4 eV per atom on average, and a compound carries its elements' errors in proportion.", "The states at the Fermi level are averaged over about 0.1 eV.", "The formation energy is relative to ω-Zr (lower in r²SCAN than its usual form), ω-Ti (lower in r²SCAN than its usual form) and tetragonal In.", "Our list of phases has no other structure of this formula, so none was compared."], "caution": "Some of these results are doubtful; see the notes after them.", "values": {"formation_energy_eV_per_atom": -0.252, "energy_above_hull_meV_per_atom": 70, "cohesive_energy_eV_per_atom": 3.77, "band_gap_eV": 0.0, "states_at_fermi_level_per_eV_per_atom": 0.68, "unenhanced_sommerfeld_coefficient_mJ_per_K2_per_mol_of_atoms": 1.6, "density_g_per_cm3": 7.36, "volume_Å3_per_atom": 20.84, "magnetic_order": "ferromagnetic", "kind_of_order_is_decided_in_this_method": false, "net_moment_μB_per_formula_unit": 1.42, "dimensions_of_bonding": 3, "is_polar": false, "nearest_neighbours_Å": {"In–In": 2.87, "Ti–Ti": 2.89, "Zr–In": 2.99}, "neighbours": {"Zr": "12 In (4 at 2.99 and 8 at 3.53 Å)", "Ti": "2 Ti at 2.89 Å and 8 In at 2.94 Å", "In": "4 In (2 at 2.87 and 2 at 3.05 Å), 4 Ti at 2.94 Å and 3 Zr (1 at 2.99 and 2 at 3.53 Å)"}, "shortest_distances_of_other_pairs_Å": {"Zr–Ti": 3.84}, "lowest_mixture_of_other_formulas": [{"formula": "TiIn", "space_group": "P4/mmm", "share_of_atoms": 0.571, "formation_energy_eV_per_atom": -0.263, "structure_is_from": "the Materials Project"}, {"formula": "ZrIn2", "space_group": "I4_1/amd", "share_of_atoms": 0.429, "formation_energy_eV_per_atom": -0.4, "structure_is_from": "the Materials Project"}], "energy_above_that_mixture_meV_per_atom": 70}, "structure": {"cell": {"a": 7.105, "c": 5.779}, "sites": [["Zr", "2a", 0, 0, 0], ["Ti", "4d", 0, 0.5, 0.25], ["In", "8h", 0.2979, 0.2979, 0]], "relaxed_in": "r²SCAN", "before_relaxation": {"source": "a calculated one from the Alexandria database", "space_group": "I4/mmm", "cell": {"a": 7.154, "c": 5.749}, "sites": [["Zr", "2a", 0, 0, 0], ["Ti", "4d", 0, 0.5, 0.25], ["In", "8h", 0.2972, 0.2972, 0]]}}, "notes_on_the_results": {"notes": ["The relaxed crystal is itself among the listed phases, one built by analogy with a form of ZrTi₂Ga₄.", "The magnetic order is undecided, since the lowest states are too close to rank with confidence. DFT often gives a metal weak moments that the real one lacks, so this one's may not be real."]}, "run_times": {"relaxation_and_ground_state": ["The learned potential PET-MAD, first guess at the structure, which DFT may not use (7 atoms): 13 s on 4 vCPUs (AMD EPYC).", "r²SCAN single point, 9 runs: from 7 s (7 atoms, 6×6×6 k-mesh, light settings) to 55 s (14 atoms, 108 k-points, spin-polarised, light settings) on 4 vCPUs (AMD EPYC), summing to 4.2 min.", "r²SCAN single point, 6 runs (spin-polarised): from 10 s (14 atoms, 108 k-points, light settings) to 42 s (14 atoms, 384 k-points) on 16 vCPUs (AMD EPYC), summing to 3.0 min.", "r²SCAN relaxation, 3 runs (spin-polarised): from 14 s (7 atoms, 256 k-points, 5 steps) to 29 s (14 atoms, 128 k-points, 5 steps) on 16 vCPUs (AMD EPYC), summing to 69 s.", "r²SCAN single point, 3 runs (spin-polarised, light settings): from 51 s (14 atoms, 108 k-points) to 72 s (7 atoms, 6×6×6 k-mesh) on 4 vCPUs (AMD EPYC), summing to 3.0 min.", "r²SCAN single point with band energies (7 atoms, 768 k-points, bands at 149 k-points, spin-polarised): 19 s on 16 vCPUs (Intel Xeon).", "Together these used 1.7 vCPU-hours."]}}